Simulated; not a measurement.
{"material": "amorphous Si₆₉Li₂₄B₇ oxide", "family": "silicate glasses and oxynitrides", "design": {"base": "Si", "second": "Li", "second_percent": 24, "third": "B", "third_percent": 7, "fourth": null, "fourth_percent": 0, "nitrogen": 0}, "nominal_atomic_percent": {"B": 2.69, "Li": 9.21, "O": 61.61, "Si": 26.49}, "method": "One cell of this glass, which learned potentials quenched from the melt and DFT then relaxed. One cell's values scatter about the glass's. Springs kept the hot anions from pairing. So fast a quench leaves more disorder than a real glass has, and the composition may really crystallise or unmix. VASP then calculated the cells in r²SCAN+rVV10 at one k-point, without spin. A cell counts as relaxed if no force is over 0.15 eV/Å. A learned potential proposes how the ions follow a strain or a field, and directions in which it slides are pinned. That can leave one cell's modulus a fifth too high. The moduli are Voigt's averages, an upper bound. Neighbours are counted within 1.32 times the cation's usual distance to its three nearest anions, and their means are over the cations. The mean bond length averages each kind of bond's median. The formation energy is from the elements' crystals and molecules, whose runs had their own cutoff and k-meshes, with no correction. The electrons' responses are plain r²SCAN's. The spectrum is of independent electrons on a finer mesh, with the empty bands raised by HSE06's shift. Tauc's line is fitted where α is 30,000 to 200,000 per cm, and no gap is given where it ends well below the cells' lowest transitions. The index is at 633 nm, from ε∞ in a finite field, with that spectrum's dispersion.", "check_against_measurements": {"summary": "Against measurements on dense films and bulk glasses of oxides and oxynitrides, this method's mean error, and its root-mean-square error in a change, were: density 1% low and 5% (45 cases); Young's modulus 18% low and 21% (29 cases); index 1% high and 3% (34 cases); dielectric constant κ 3% low and 37% (76 cases); Tauc gap 13% low and 23% (31 cases, and 1 with no value). Over amorphous materials of all sorts, they were 1% high and 2% for 50 bond lengths, and 1% high and 13% for 53 coordination numbers. No formation energy or thermal conductivity was compared.", "properties": {"density": {"bar": "met", "least_change_taken_as_resolved": "12%"}, "Young's modulus": {"bar": "missed, with an error in a change of 21% (23% among films), against a bar of 11% and 64% for predicting no change", "least_change_taken_as_resolved": "26%"}, "refractive index": {"bar": "missed, with an error in a change of 4.1% among films, against a bar of 3.5% and 19% for predicting no change", "least_change_taken_as_resolved": "7%"}, "dielectric constant κ": {"bar": "missed, with an error in a change of 37% (45% among films), against a bar of 15% and 90% for predicting no change", "least_change_taken_as_resolved": "57%"}, "Tauc gap": {"bar": "missed, with an error in a change of 23%, against a bar of 9% and 39% for predicting no change", "least_change_taken_as_resolved": "26%"}, "mean bond length": {"bar": "missed, with an error in a change of 2.7% among films, against a bar of 2% and 22% for predicting no change", "least_change_taken_as_resolved": "4%"}, "mean coordination number": {"bar": "missed, with an error in a change of 13% (15% among films), against a bar of 10% and 69% for predicting no change", "least_change_taken_as_resolved": "17%"}}}, "atoms_in_the_cell": {"B": 3, "Li": 9, "O": 61, "Si": 26}, "density_g_per_cm3": 2.058, "youngs_modulus_gpa": 45.808, "mean_coordination": 3.711, "mean_bond_length_angstrom": 1.673, "formation_energy_ev_per_atom": -2.846, "static_dielectric_constant": 4.298, "refractive_index": 1.454, "tauc_gap_ev": 7.305, "bulk_modulus_gpa": 24.901, "shear_modulus_gpa": 19.192, "electronic_dielectric_constant": 2.092, "hse06_gap_between_levels_at_gamma_ev": 5.937, "failures": [], "structure_from_the_learned_potential": {"cubic_cell_side_angstrom": 11.279, "positions_angstrom": {"B": [[3.165, 0.725, 2.412], [8.708, 5.945, 10.238], [4.506, 3.473, 10.087]], "Li": [[2.632, 1.349, 6.583], [7.046, 10.679, 7.583], [1.617, 6.882, 0.889], [5.907, 1.073, 1.934], [1.31, 4.687, 2.266], [3.889, 6.123, 0.486], [4.68, 1.886, 4.389], [4.344, 0.017, 8.612], [6.152, 2.562, 6.52]], "O": [[2.599, 5.114, 4.61], [5.718, 5.015, 7.86], [11.16, 1.496, 2.214], [6.46, 1.621, 5.054], [3.7, 9.105, 8.756], [2.077, 9.981, 10.478], [8.147, 5.394, 7.057], [2.862, 0.302, 1.134], [7.935, 1.365, 9.918], [4.629, 9.885, 10.887], [6.986, 6.362, 3.651], [3.322, 2.607, 5.437], [6.622, 0.016, 0.45], [1.165, 3.19, 8.859], [6.054, 6.999, 6.146], [8.735, 0.092, 5.268], [1.65, 7.995, 7.596], [10.124, 3.668, 7.603], [4.433, 4.877, 10.127], [2.815, 1.102, 8.337], [9.573, 3.964, 1.911], [1.276, 1.217, 10.55], [4.208, 7.146, 4.12], [3.365, 2.788, 10.289], [7.061, 8.774, 11.05], [5.796, 7.06, 9.608], [8.366, 7.054, 9.546], [8.946, 5.996, 0.291], [10.05, 10.575, 3.063], [4.344, 1.201, 2.737], [7.631, 2.239, 1.106], [7.044, 11.137, 3.25], [9.482, 6.473, 2.757], [0.194, 5.676, 1.213], [9.285, 0.269, 0.682], [1.1, 3.706, 6.29], [1.237, 3.081, 3.782], [5.729, 2.886, 9.905], [6.004, 0.948, 8.079], [5.639, 9.402, 1.947], [7.586, 3.008, 7.959], [10.284, 7.863, 7.442], [8.879, 7.554, 5.073], [0.367, 10.575, 0.939], [0.004, 0.834, 4.797], [7.146, 3.891, 2.911], [6.35, 4.498, 5.392], [8.668, 1.916, 3.472], [0.211, 7.007, 5.596], [10.61, 9.57, 5.412], [3.931, 8.515, 6.29], [4.835, 4.8, 3.261], [3.098, 7.587, 11.01], [2.132, 0.613, 3.367], [8.797, 4.724, 9.597], [3.68, 6.524, 8.108], [7.061, 9.126, 8.385], [0.543, 5.624, 8.006], [5.857, 9.145, 4.598], [2.826, 5.927, 2.085], [7.915, 8.664, 2.96]], "Si": [[7.668, 0.933, 4.343], [8.353, 3.028, 2.337], [3.556, 5.8, 3.481], [10.18, 10.913, 4.652], [6.759, 2.007, 8.983], [8.352, 7.238, 3.571], [0.421, 7.03, 7.246], [3.248, 8.021, 7.667], [7.93, 0.943, 0.18], [8.686, 4.22, 8.067], [6.33, 4.895, 3.807], [4.91, 5.912, 8.951], [6.597, 5.556, 6.61], [6.606, 9.572, 3.226], [10.216, 8.05, 5.803], [9.939, 5.531, 1.489], [2.166, 3.623, 5.072], [1.648, 11.187, 0.15], [0.425, 4.026, 7.708], [0.819, 1.523, 3.546], [2.162, 2.031, 9.442], [5.998, 9.78, 0.41], [10.498, 0.083, 1.722], [5.028, 7.922, 5.269], [7.107, 8.09, 9.544], [3.352, 9.002, 10.37]]}}, "structure_relaxed_by_dft": {"cubic_cell_side_angstrom": 11.326, "positions_angstrom": {"B": [[3.181, 0.737, 2.417], [8.738, 5.967, 10.275], [4.529, 3.511, 10.121]], "Li": [[2.749, 1.395, 6.648], [7.078, 10.742, 7.627], [1.591, 6.919, 0.907], [5.936, 1.064, 1.943], [1.308, 4.73, 2.322], [3.842, 6.118, 0.445], [4.708, 1.89, 4.404], [4.38, 0.008, 8.676], [6.215, 2.561, 6.547]], "O": [[2.601, 5.129, 4.606], [5.753, 5.052, 7.893], [11.196, 1.508, 2.227], [6.493, 1.603, 5.078], [3.713, 9.145, 8.801], [2.102, 10.047, 10.52], [8.18, 5.403, 7.065], [2.876, 0.298, 1.141], [7.946, 1.393, 9.98], [4.655, 9.904, 10.941], [7.024, 6.367, 3.679], [3.345, 2.644, 5.451], [6.656, 11.32, 0.449], [1.175, 3.205, 8.886], [6.086, 7.025, 6.165], [8.772, 0.065, 5.264], [1.67, 8.026, 7.615], [10.176, 3.698, 7.634], [4.47, 4.92, 10.163], [2.863, 1.128, 8.406], [9.567, 3.978, 1.925], [1.304, 1.245, 10.603], [4.22, 7.17, 4.162], [3.375, 2.847, 10.33], [7.089, 8.791, 11.112], [5.828, 7.102, 9.643], [8.39, 7.085, 9.594], [8.982, 5.995, 0.282], [10.084, 10.621, 3.043], [4.367, 1.203, 2.746], [7.635, 2.226, 1.134], [7.074, 11.167, 3.262], [9.499, 6.486, 2.752], [0.176, 5.675, 1.23], [9.322, 0.288, 0.675], [1.118, 3.751, 6.322], [1.22, 3.086, 3.823], [5.749, 2.915, 9.941], [6.032, 0.973, 8.116], [5.674, 9.428, 1.96], [7.624, 3.024, 7.999], [10.342, 7.892, 7.451], [8.931, 7.532, 5.092], [0.372, 10.649, 0.925], [11.319, 0.807, 4.798], [7.143, 3.877, 2.941], [6.358, 4.514, 5.418], [8.692, 1.914, 3.488], [0.229, 7.019, 5.614], [10.631, 9.569, 5.375], [3.966, 8.555, 6.331], [4.852, 4.84, 3.273], [3.085, 7.626, 11.042], [2.135, 0.643, 3.363], [8.823, 4.756, 9.614], [3.712, 6.564, 8.143], [7.089, 9.186, 8.45], [0.549, 5.656, 8.04], [5.878, 9.173, 4.613], [2.835, 5.973, 2.098], [7.947, 8.686, 3.001]], "Si": [[7.7, 0.917, 4.354], [8.36, 3.03, 2.36], [3.57, 5.834, 3.495], [10.216, 10.933, 4.64], [6.784, 2.034, 9.028], [8.384, 7.248, 3.591], [0.437, 7.061, 7.268], [3.27, 8.062, 7.704], [7.951, 0.944, 0.19], [8.725, 4.24, 8.087], [6.348, 4.907, 3.828], [4.948, 5.954, 8.983], [6.626, 5.578, 6.63], [6.637, 9.601, 3.244], [10.267, 8.054, 5.807], [9.96, 5.536, 1.494], [2.167, 3.642, 5.093], [1.665, 11.251, 0.147], [0.434, 4.055, 7.741], [0.809, 1.526, 3.564], [2.183, 2.062, 9.494], [6.027, 9.803, 0.419], [10.541, 0.098, 1.712], [5.052, 7.954, 5.299], [7.141, 8.13, 9.594], [3.362, 9.046, 10.416]]}}, "run_times": ["melt and quench on the learned potential PET-MAD-S 1.6 (with VASP's single points, to correct its pressure), 6 runs (99 to 102 atoms): 7,574 to 13,119 s each on 4 vCPUs (AMD EPYC).", "r²SCAN+rVV10 relaxation in VASP, 6 runs (99 to 102 atoms): 207 to 628 s each on 16 vCPUs (AMD EPYC, Intel Xeon).", "r²SCAN response to a field in VASP, 4 runs (99 to 102 atoms): 1,266 to 1,541 s each on 16 vCPUs (AMD EPYC).", "r²SCAN+rVV10 force constants in VASP, 4 runs (99 to 102 atoms): 396 to 866 s each on 16 vCPUs (AMD EPYC, Intel Xeon).", "r²SCAN+rVV10 elastic constants in VASP, with no result: 888 s on 16 vCPUs (AMD EPYC).", "HSE06 levels in VASP, 4 runs (99 to 102 atoms): 145 to 161 s each on 16 vCPUs (AMD EPYC).", "r²SCAN optical spectrum in VASP, 4 runs (99 to 102 atoms): 369 to 850 s each on 16 vCPUs (AMD EPYC, Intel Xeon).", "r²SCAN+rVV10 elastic constants in VASP, 5 runs (99 to 102 atoms): 730 to 1,057 s each on 16 vCPUs (AMD EPYC, Intel Xeon).", "r²SCAN response to a field in VASP (again, by damped steps, as the Born charges had missed their sum rule), 2 runs (101 to 102 atoms): 1,582 to 2,346 s each on 16 vCPUs (AMD EPYC, Intel Xeon)."]}